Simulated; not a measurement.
{"formula": "AcMnTeO6", "space_group": "Cc", "property": "electric field gradients and quadrupole couplings", "method": {"name": "r²SCAN+U (U = 1.7 eV on Mn)", "program": "dft", "known_error": "In our tests on 74 crystals, none a known magnet or with a U, 83 quadrupole couplings lay typically 10% from the measured ones, but small ones can be far off, and in four salts with nearly degenerate d orbitals Fe's Mössbauer splittings were mostly 1.6 to 3 times too large."}, "notes": ["The gradients are for atoms at rest. Vzz is the tensor's principal value of largest size. A coupling is the size of eQVzz/h, for the isotope's tabulated quadrupole moment Q (Stone, IAEA, INDC(NDS)-0833, 2021). A site's number counts its element's sites in the structure's order.", "Spin–orbit coupling is left out, which can move the gradients at and beside Te. In our tests it moved some heavy elements' by next to nothing, and Bi's in Bi₂Se₃ by over half.", "We haven't compared a gradient at Ac with measurement, so the known error doesn't cover it.", "The gradients are those of the magnetic state, whose order, uneven filling of the orbitals or slight distortion can give a site a gradient or an asymmetry that the structure's symmetry forbids. Where it makes a site's atoms differ, the largest is given. An NQR line leaves out the hyperfine field of that order, which would split it.", "The remaining notes are on the crystal's structure and ground state.", "In our tests on oxides, the gap in r²SCAN with a U missed measured ones by 0.5 eV on average, and was about as often too wide as too narrow.", "r²SCAN+U can choose the wrong magnetic order, or give one to a crystal that really has none."], "caution": "Some of these results are doubtful; see the notes after them.", "structure": {"cell": {"a": 5.166, "b": 9.216, "c": 10.743, "beta": 91.03}, "sites": [["Mn", "4a", 0, 0.1645, 0], ["Ac", "4a", 0.0026, 0.4982, 0.7503], ["Te", "4a", 0.4969, 0.3325, 0.9994], ["O", "4a", 0.1126, 0.0232, 0.3869], ["O", "4a", 0.1756, 0.316, 0.4051], ["O", "4a", 0.183, 0.3046, 0.8993], ["O", "4a", 0.2864, 0.1798, 0.6096], ["O", "4a", 0.3098, 0.1918, 0.1009], ["O", "4a", 0.3677, 0.4959, 0.0938]], "relaxed_in": "r²SCAN+U (U = 1.7 eV on Mn)", "starting_structure": "a guess, made by putting other elements into another crystal's structure, and relaxing or resizing it with learned potentials"}, "values": {"sites": {"Mn": {"Vzz_1e21_V_per_m2": -5.38, "asymmetry": 0.6, "Vzz_axis": "at 86° to its shortest bond (to O)", "isotope": "55Mn", "quadrupole_coupling_size_MHz": 42.9, "highest_NQR_line_MHz": 12.1}, "Ac": {"Vzz_1e21_V_per_m2": -24.9, "asymmetry": 0.06}, "Te": {"Vzz_1e21_V_per_m2": 3.92, "asymmetry": 0.69}, "O1": {"Vzz_1e21_V_per_m2": 10.7, "asymmetry": 0.09, "isotope": "17O", "quadrupole_coupling_size_MHz": 6.61, "highest_NQR_line_MHz": 1.98}, "O2": {"Vzz_1e21_V_per_m2": 9.25, "asymmetry": 0.81, "isotope": "17O", "quadrupole_coupling_size_MHz": 5.72, "highest_NQR_line_MHz": 1.56}, "O3": {"Vzz_1e21_V_per_m2": 8.74, "asymmetry": 0.73, "isotope": "17O", "quadrupole_coupling_size_MHz": 5.41, "highest_NQR_line_MHz": 1.5}, "O4": {"Vzz_1e21_V_per_m2": 10.7, "asymmetry": 0.12, "isotope": "17O", "quadrupole_coupling_size_MHz": 6.6, "highest_NQR_line_MHz": 1.97}, "O5": {"Vzz_1e21_V_per_m2": 8.58, "asymmetry": 0.77, "isotope": "17O", "quadrupole_coupling_size_MHz": 5.31, "highest_NQR_line_MHz": 1.46}, "O6": {"Vzz_1e21_V_per_m2": 9.68, "asymmetry": 0.72, "isotope": "17O", "quadrupole_coupling_size_MHz": 5.99, "highest_NQR_line_MHz": 1.66}}}, "ground_state": {"method": "r²SCAN+U", "program": "dft", "energy_above_hull_meV_per_atom": 0, "magnetic_order": "ferromagnetic", "kind_of_order_is_decided_in_this_method": false}, "notes_on_the_results": {"notes": ["By Löwdin's projections, Mn's d orbitals hold 5.01 electrons, and dxy + dx²−y² − (dxz + dyz)/2 − dz² is −0.43, with z along the axis of Vzz. These counts move charge from anions to cations, so they compare only between sites with like neighbours, and to about 0.03 electron. A positive imbalance makes Vzz more positive, but uneven p orbitals, which aren't counted, often outweigh it.", "Where the asymmetry is near 1, Vzz's sign and axis say little.", "The remaining notes are on the crystal's structure and ground state.", "The magnetic order is undecided, since the lowest states are too close to rank with confidence.", "The electrons with a U may settle in several states, and this is the lowest that a search found in this cell."]}, "run_times": {"this_property": ["r²SCAN+U single point with electric field gradients (18 atoms, 192 k-points, spin-polarised): 1.9 min on 16 vCPUs (Intel Xeon).", "r²SCAN+U single point (18 atoms, 192 k-points, spin-polarised): 2.2 min on 16 vCPUs (Intel Xeon).", "Together these used 67 vCPU-minutes."]}}